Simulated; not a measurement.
{"formula": "La5Sn3", "space_group": "I4/mcm", "property": "surface energy and work function", "of": {"face": "(2 1 1)", "termination": "La, with La at 0.72 Å beneath it as cut"}, "method": {"name": "r²SCAN on a slab", "program": "dft", "known_error": "In our r²SCAN tests on four faces of Fe and Ni, work functions were 0.25 to 1.0 eV too low, and Fe's mean surface energy matched measurement; other magnets' are untested."}, "notes": ["The slab was started in the crystal's magnetic order, and no other was tried at the face.", "The surface stress is rough: in our test on one face of a metal, it went from 0.8 to 1.9 N/m with the mesh and the thickness.", "The moments are sizes, for each element's outermost atoms, however deep those lie. Each is within a sphere whose radius is about 0.4 of its atom's shortest bond, so a change in that bond at the face changes the value by that alone.", "The cut isn't flat, but goes round some atoms.", "The cut breaks 18.5 La–La (3.24 to 4.14 Å), 16.1 La–Sn (3.33 to 3.74 Å) and 0.8 Sn–Sn (3.24 Å) bonds per nm², for the two new faces together.", "The slab is bare and stoichiometric. A learned potential (PET-OMat) chose its cut and starting positions, from which r²SCAN relaxed it, with its middle held. A reconstruction may have been missed, and no other thickness was tried.", "The values leave out spin–orbit coupling.", "The remaining notes are on the crystal's structure and ground state.", "r²SCAN can give a metal moments that are too large, or that the real one lacks, and can choose the wrong order."], "values": {"surface_energy_J_per_m2": 0.83, "work_function_eV": 2.71, "tensile_surface_stress_averaged_over_directions_N_per_m": 0.9, "outer_atoms_move_out_from_slab_middle_A": {"La": -0.41}, "moment_within_spheres_of_topmost_atoms_μB": {"La": 0.33}, "their_moment_within_spheres_in_the_crystal_μB": {"La": 0.3}}, "structure": {"cell": {"a": 12.849, "c": 6.47}, "sites": [["La", "4b", 0, 0.5, 0.25], ["La", "16k", 0.0833, 0.2152, 0], ["Sn", "4a", 0, 0, 0.25], ["Sn", "8h", 0.1602, 0.6602, 0]], "relaxed_in": "r²SCAN", "starting_structure": "a calculated one from the Materials Project", "slab": {"atoms": 48, "thickness_A": 12.9, "surface_cell": {"a": 9.64, "b": 13.29, "gamma": 104.2}}}, "ground_state": {"method": "r²SCAN", "program": "dft", "energy_above_hull_meV_per_atom": 0, "magnetic_order": "ferromagnetic"}, "notes_on_the_results": {"notes": ["Another cut of this face gives 0.83 J/m²."]}, "run_times": {"this_property": ["The learned potential PET-OMat, first guess at the structure, which DFT may not use (16 atoms): 9 s on 4 vCPUs (AMD EPYC).", "The learned potential PET-OMat, screening and relaxations of candidate slabs, 3 runs (at most 96 atoms): from 42 s (1 face) to 4.5 min (12 faces) on 16 vCPUs, summing to 6.4 min.", "r²SCAN relaxation in a fixed cell, 5 runs (spin-polarised, cell with vacuum): from 3.0 min (32 atoms, 18 k-points, 6 steps) to 18 min (64 atoms, 12 k-points, 7 steps) on 16 vCPUs (AMD EPYC), summing to 37 min.", "r²SCAN single point, 9 runs (spin-polarised): from 3.0 min (32 atoms, 45 k-points, cell with vacuum) to 11 min (64 atoms, 27 k-points, cell with vacuum) on 16 vCPUs (AMD EPYC), summing to 51 min.", "Together these used 25 vCPU-hours.", "These runs were for 5 cuts of its faces together."]}}